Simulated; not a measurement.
{"formula": "MgNiGa4O8", "space_group": "R3m", "property": "refractive index and optical absorption", "method": {"name": "r²SCAN+U by independent particles, moved to HSE06's gap, without excitons, local fields, phonons or spin–orbit coupling", "program": "dft", "known_error": "We have no test on magnets, and in our tests on 54 other crystals with direct gaps over 1.2 eV, it missed the refractive index measured below the gap by 3% on average."}, "notes": ["In a magnet one shift for all transitions is crude, and those within an ion's own shell, which colour many such crystals, are missing.", "The onsets share the error of HSE06's gap. In our tests on 44 magnetic insulators of 3d metals, HSE06 missed the measured gap, mostly an edge of absorption, by 0.7 eV on average, and was usually too wide.", "The remaining notes are on the crystal's structure and ground state.", "In our tests on oxides of divalent Mn or Ni, the gap in r²SCAN with a U was mostly too narrow, by up to 1.8 eV.", "r²SCAN+U can choose the wrong magnetic order, or give one to a crystal that really has none."], "structure": {"cell": {"a": 5.879, "c": 14.365}, "sites": [["Mg", "3a", 0, 0, 0], ["Ni", "3a", 0, 0, 0.3761], ["Ga", "3a", 0, 0, 0.7567], ["Ga", "9b", 0.1628, 0.8372, 0.2121], ["O", "3a", 0, 0, 0.136], ["O", "3a", 0, 0, 0.6229], ["O", "9b", 0.1585, 0.8415, 0.4672], ["O", "9b", 0.1788, 0.8212, 0.9533]], "relaxed_in": "r²SCAN+U (U = 2.4 eV on Ni)", "starting_structure": "a calculated one from the Alexandria database"}, "values": {"refractive_index_at_long_wavelengths": 1.88, "electronic_permittivity": 3.52, "refractive_index_at_589_nm": 1.91, "birefringence_at_long_wavelengths": 0.0, "birefringence_at_589_nm": 0.002, "abbe_number": 41, "onset_of_direct_absorption_at_1_per_μm_eV": 4.56, "onset_above_band_gap_eV": 1.28, "onset_of_direct_absorption_at_10_per_μm_eV": 5.29, "direct_absorption_at_589_nm_per_μm": 0, "efficiency_of_an_ideal_solar_cell_0.5_μm_thick_by_direct_absorption_percent": 0.1}, "ground_state": {"method": "r²SCAN+U", "program": "dft", "energy_above_hull_meV_per_atom": 30, "magnetic_order": "antiferromagnetic"}, "notes_on_the_results": {"notes": ["Every transition is moved up by 1.04 eV, which makes the least direct gap 3.28 eV, as in HSE06. That is also its band gap.", "The transition across r²SCAN+U's least direct gap is forbidden or nearly so: its Kane energy 2|p|²/m is under 0.01 eV. The first transition at that point whose mean Kane energy is 1 eV or more lies 1.32 eV higher.", "Direct absorption that is under 1 per μm, but can still matter in a thick piece, begins at the least direct gap of 3.28 eV.", "Some polarisation reaches 1 per μm at 4.45 eV, and at 4.57 eV all of them do, a spread of 0.12 eV. By axis, it is first reached at 4.57 eV across c and 4.45 eV along c.", "Up to 10 eV, the mean ε₂, smoothed, has peaks of 1.5 at 5.7 eV and 2.5 at 7.3 eV."]}, "run_times": {"this_property": ["HSE06 single point with band energies (28 atoms, 36 k-points, bands at 3 k-points, spin-polarised): 2.4 min on 16 vCPUs (AMD EPYC).", "r²SCAN+U single point with independent-particle optics, 2 runs (28 atoms, 200 k-points, spin-polarised): 61 s (1 k-point for the optics, 47 empty bands) and 24 min (80 empty bands) on 16 vCPUs (AMD EPYC).", "Together these used 7.4 vCPU-hours."]}}